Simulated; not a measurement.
{"series": "Cu in conducting nitrides, on a metal's site", "what_changes": "the host", "about": "These values are gathered from the members' own records, and the series may have further members that aren't given here. A pair of members is compared in the methods that have both. The methods disagree on it if two put it in opposite orders, each by more than any stated margin, and it's otherwise too close to tell if one is within that margin. Signs are counted likewise. A percentage is null where the mean size is within the margin. Agreement between methods doesn't show that they're right.", "quantities": [{"quantity": "the solution energy from the guest's element, with the replaced atom going to its own pure element, in eV", "methods_and_checks": ["Calculated in the DFT code at 0 K, at r²SCAN's structures, which began from a learned potential's search. The other methods are single points. These solution energies haven't been checked against measurements."], "members": [{"member": "TiN (Ti site)", "r²SCAN": 4.6, "PBEsol": 4.89, "RPBE": 4.42, "optB86b-vdW": 4.77}, {"member": "Ti₂AlN (Al site)", "r²SCAN": 1.12, "PBEsol": 1.02, "RPBE": 0.92, "optB86b-vdW": 1.02}, {"member": "Ti₂AlN (Ti site)", "r²SCAN": 3.01, "PBEsol": 3.07, "optB86b-vdW": 2.96}, {"member": "Ti₂N (Ti site)", "r²SCAN": 3.29, "PBEsol": 3.28, "RPBE": 3.06, "optB86b-vdW": 3.22}, {"member": "ordered TiAlN₂ (Al site)", "r²SCAN": 2.98, "PBEsol": 3.19, "RPBE": 2.87, "optB86b-vdW": 3.14}, {"member": "ordered TiAlN₂ (Ti site)", "r²SCAN": 4.23, "PBEsol": 4.52, "RPBE": 4.06, "optB86b-vdW": 4.4}, {"member": "ordered Ti₂CN (Ti site)", "r²SCAN": 5.36, "PBEsol": 5.53, "RPBE": 5.1, "optB86b-vdW": 5.42}, {"member": "V₂N (V site)", "r²SCAN": 2.76, "PBEsol": 2.81, "RPBE": 2.63, "optB86b-vdW": 2.75}, {"member": "hexagonal VN (V site)", "r²SCAN": 4.81, "PBEsol": 4.73, "RPBE": 4.46, "optB86b-vdW": 4.7}, {"member": "ZrN (Zr site)", "r²SCAN": 3.98, "PBEsol": 4.46, "RPBE": 3.86, "optB86b-vdW": 4.28}, {"member": "Nb₂N (Nb site)", "r²SCAN": 2.63, "PBEsol": 2.71, "RPBE": 2.45, "optB86b-vdW": 2.62}, {"member": "Nb₄N₃ (Nb site)", "r²SCAN": 2.38, "PBEsol": 2.69, "RPBE": 2.24, "optB86b-vdW": 2.51}, {"member": "hexagonal NbN (Nb site)", "r²SCAN": 4.15, "PBEsol": 3.99, "RPBE": 3.73, "optB86b-vdW": 3.98}, {"member": "orthorhombic MoN (Mo site)", "note": "Its own record lists a doubt.", "r²SCAN": 2.05, "PBEsol": 2.08, "RPBE": 1.86, "optB86b-vdW": 2.06}, {"member": "tetragonal Mo₂N (Mo site)", "note": "Its own record lists a doubt.", "r²SCAN": 0.51, "PBEsol": 0.78, "RPBE": 0.46, "optB86b-vdW": 0.68}, {"member": "Ta₂N (Ta site)", "r²SCAN": 2.52, "PBEsol": 2.59, "RPBE": 2.3, "optB86b-vdW": 2.49}, {"member": "Ta₄N₅ (Ta site)", "r²SCAN": 3.31, "PBEsol": 3.88, "RPBE": 3.28, "optB86b-vdW": 3.68}, {"member": "Ta₅N₆ (Ta site)", "note": "Its own record lists a doubt.", "r²SCAN": 1.63, "PBEsol": 2.29, "RPBE": 1.73, "optB86b-vdW": 2.08}, {"member": "ordered Ta₄N₃ (Ta site)", "note": "Its own record lists a doubt.", "r²SCAN": 1.61, "PBEsol": 2.03, "RPBE": 1.51, "optB86b-vdW": 1.82}, {"member": "ordered TiTaN₂ (Ta site)", "r²SCAN": 2.02, "PBEsol": 2.98, "RPBE": 2.28, "optB86b-vdW": 2.69}, {"member": "ordered TiTaN₂ (Ti site)", "r²SCAN": 3.69, "PBEsol": 4.32, "RPBE": 3.71, "optB86b-vdW": 4.12}, {"member": "ε-TaN (Ta site)", "note": "Its own record lists a doubt.", "r²SCAN": 3.56, "PBEsol": 3.4, "RPBE": 3.2, "optB86b-vdW": 3.37}, {"member": "θ-TaN (Ta site)", "r²SCAN": 4.19, "PBEsol": 4.01, "RPBE": 3.72, "optB86b-vdW": 4.0}, {"member": "NbO-type WN (W site)", "r²SCAN": 3.07, "PBEsol": 3.21, "RPBE": 2.94, "optB86b-vdW": 3.11}, {"member": "tetragonal W₂N (W site)", "note": "Its own record lists a doubt.", "r²SCAN": 0.41, "PBEsol": 0.52, "RPBE": 0.27, "optB86b-vdW": 0.47}]}, {"quantity": "the migration barrier of the guest and a vacancy as a pair, along the easiest direction, in eV"}, {"quantity": "the activation energy at a fixed concentration of vacancies, in eV"}, {"quantity": "the binding energy of the lowest pair of the guest and a vacancy, positive where they attract, in eV"}]}